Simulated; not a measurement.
{"formula": "MgTeO4", "space_group": "P2_1/c", "property": "electric field gradients and quadrupole couplings", "method": {"name": "r²SCAN", "program": "dft", "known_error": "In our tests on 74 crystals, 83 quadrupole couplings of various elements lay typically 10% from the measured ones, and within 25% four times in five, though small ones can be far off."}, "notes": ["The gradients are for atoms at rest. Vzz is the tensor's principal value of largest size. A coupling is the size of eQVzz/h, for the isotope's tabulated quadrupole moment Q (Stone, IAEA, INDC(NDS)-0833, 2021). A site's number counts its element's sites in the structure's order.", "Spin–orbit coupling is left out, which can move the gradients at and beside Te. In our tests it moved some heavy elements' by next to nothing, and Bi's in Bi₂Se₃ by over half.", "The remaining notes are on the crystal's structure and ground state.", "The gap in r²SCAN is typically 20 to 30% too narrow, by our tests."], "caution": "Some of these results are doubtful; see the notes after them.", "values": {"sites": {"Mg": {"Vzz_1e21_V_per_m2": -1.31, "asymmetry": 0.88, "Vzz_axis": "at 23° to its shortest bond (to O)", "isotope": "25Mg", "quadrupole_coupling_size_MHz": 6.32, "highest_NQR_line_MHz": 1.7}, "Te": {"Vzz_1e21_V_per_m2": -28.6, "asymmetry": 0.13}, "O1": {"Vzz_1e21_V_per_m2": 15.2, "asymmetry": 0.3, "isotope": "17O", "quadrupole_coupling_size_MHz": 9.38, "highest_NQR_line_MHz": 2.77}, "O2": {"Vzz_1e21_V_per_m2": 12.9, "asymmetry": 0.71, "isotope": "17O", "quadrupole_coupling_size_MHz": 7.96, "highest_NQR_line_MHz": 2.21}}}, "structure": {"cell": {"a": 5.581, "b": 4.675, "c": 5.561, "beta": 112.76}, "sites": [["Mg", "2a", 0, 0, 0], ["Te", "2d", 0.5, 0, 0.5], ["O", "4e", 0.1787, 0.1785, 0.3665], ["O", "4e", 0.3539, 0.7196, 0.6717]], "relaxed_in": "r²SCAN", "starting_structure": "a calculated one from the Alexandria database"}, "ground_state": {"method": "r²SCAN", "program": "dft", "energy_above_hull_meV_per_atom": 0, "magnetic_order": "none"}, "notes_on_the_results": {"notes": ["Where the asymmetry is near 1, Vzz's sign and axis say little."]}, "run_times": {"this_property": ["r²SCAN single point with electric field gradients (12 atoms, 256 k-points): 12 s on 4 vCPUs (AMD EPYC)."]}}